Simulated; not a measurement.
{"formula": "CH6MnN10", "space_group": "P2_1/c", "property": "orbital make-up of the electronic states", "method": {"name": "r²SCAN+rVV10, with Löwdin's projections of the states", "program": "our DFT code", "known_error": "In our tests on 61 crystals, our DFT code and VASP agreed within 0.05 eV on a centre and 1 point on a share nine times in ten, but another choice of orbitals often changes a share by 10 to 60% of itself, and typically moves a centre by 0.1 eV, or by 0.3 for an early metal's d and 0.7 for a metal's p."}, "notes": ["Our DFT code projects the states on free atoms' orbitals, made orthogonal by Löwdin's method, and our own script averages over energy, so counts and shares are approximate.", "A shell's centre is the mean energy of the middle 80% of its filled states, over all its element's atoms, and its marks are the means around their 10% and 90% points. Its count includes its share of the bonds, so a formally empty shell has one too.", "What a shell has below the lowest energy that is counted, as in the 2s bands of N, O and F, is left out, so its count can be short.", "Energies are from the valence-band top, and states are counted down to −12 eV. A shell may have gaps between its marks, so its centre is a mean and needn't be a level. Weight in a distant band can pull a mark far out, and the centre too.", "The shares of the highest filled and the lowest empty state are means over any states that are degenerate with them. Those within 0.3 eV can differ, since a flatter band nearby can outweigh that state.", "The rest of the states lies in shells that aren't named, such as most elements' outer s, or in no orbital, as between the atoms. Most metals' empty p shells aren't projected on, so their neighbours' counts and shares take in part of that weight.", "The remaining notes are on the crystal's structure and ground state.", "r²SCAN makes azides too stable beside N₂. So an azide can seem stable though the real one would release energy by giving off N₂.", "Without a U, the gap in r²SCAN+rVV10 of a compound with moments on an open d shell can be several times too narrow.", "r²SCAN+rVV10 can choose the wrong magnetic order, or give one to a crystal that really has none."], "caution": "The crystal's structure or ground state is in some doubt; see the notes after the results.", "values": {"filled_shells": {"Mn 3d": {"electrons_per_atom": 5.2, "centre_eV": -2.07, "lower_mark_eV": -5.4, "upper_mark_eV": -0.2}, "C 2p": {"electrons_per_atom": 3.1, "centre_eV": -6.28, "lower_mark_eV": -9.2, "upper_mark_eV": -5.3}, "N 2p": {"electrons_per_atom": 3.3, "centre_eV": -5.86, "lower_mark_eV": -9.0, "upper_mark_eV": -1.4}, "H 1s": {"electrons_per_atom": 0.5, "centre_eV": -7.19, "lower_mark_eV": -10.0, "upper_mark_eV": -5.4}}, "shares_within_0.3_eV_of_the_valence_band_top_percent": {"Mn 3d": 49, "N 2p": 44, "the rest": 7}, "shares_within_0.3_eV_of_the_conduction_band_bottom_percent": {"Mn 3d": 46, "N 2p": 44, "H 1s": 2, "the rest": 8}, "shares_of_the_highest_filled_state_percent": {"N 2p": 48, "Mn 3d": 46, "the rest": 7}, "shares_of_the_lowest_empty_state_percent": {"N 2p": 50, "Mn 3d": 38, "H 1s": 2, "the rest": 10}}, "structure": {"cell": {"a": 8.789, "b": 7.275, "c": 12.279, "beta": 103.11}, "sites": [["Mn", "4e", 0.2286, 0.2438, 0.1775], ["C", "4e", 0.3045, 0.7146, 0.9491], ["N", "4e", 0.0205, 0.0894, 0.1918], ["N", "4e", 0.0266, 0.54, 0.2312], ["N", "4e", 0.0746, 0.0134, 0.655], ["N", "4e", 0.1626, 0.197, 0.0007], ["N", "4e", 0.1916, 0.7373, 0.5179], ["N", "4e", 0.23, 0.21, 0.9288], ["N", "4e", 0.2978, 0.2208, 0.857], ["N", "4e", 0.3673, 0.5049, 0.692], ["N", "4e", 0.4202, 0.0802, 0.6615], ["N", "4e", 0.4743, 0.543, 0.7651], ["H", "4e", 0.0975, 0.6687, 0.4706], ["H", "4e", 0.1495, 0.6491, 0.0522], ["H", "4e", 0.2454, 0.6532, 0.5835], ["H", "4e", 0.2476, 0.6243, 0.8815], ["H", "4e", 0.3424, 0.6595, 0.4152], ["H", "4e", 0.4041, 0.6459, 0.0019]], "relaxed_in": "r²SCAN+rVV10", "starting_structure": "a measured one from the Crystallography Open Database"}, "ground_state": {"method": "r²SCAN+rVV10", "program": "our DFT code", "energy_above_hull_meV_per_atom": 301, "magnetic_order": "antiferromagnetic"}, "notes_on_the_results": {"notes": ["The remaining notes are on the crystal's structure and ground state.", "Its volume ends 7% smaller than in the measured structure from which it began."]}, "run_times": {"this_property": ["Our DFT code, r²SCAN+rVV10 single point with density of states (72 atoms, 36 k-points, 280-point k-mesh for the density of states, spin-polarised): 7.2 min on 16 vCPUs (AMD EPYC)."]}}